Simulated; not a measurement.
{"formula": "HgZnTe2", "space_group": "P-4m2", "property": "point defect", "of": {"defect": "interstitial Hg"}, "method": {"name": "HSE06 supercell at one k-point, with the atoms held where r²SCAN+rVV10 left them after a search in PBEsol, and corrected for its size", "program": "VASP 6.6.1, with our DFT code for the band gap and the permittivities, and pydefect 0.10.1 for the correction"}, "notes": ["Only its likeliest places were calculated, so a lower one may have been missed. Only the nearest neighbours are listed, so longer bonds may be left out.", "The remaining notes are on the crystal's structure and ground state.", "The ground state's two gaps alone don't show whether spin–orbit coupling has inverted the bands.", "Without spin–orbit coupling, a narrow gap in r²SCAN+rVV10 of a compound of Sb, Te, Hg or Tl can be too wide as well as too narrow.", "With spin–orbit coupling a gap in r²SCAN+rVV10 is usually too narrow, unless the bands are inverted, so it needn't be nearer the real one than the gap without."], "caution": "Some of these results are doubtful; see the notes after them.", "structure": {"cell": {"a": 4.439, "c": 6.341}, "sites": [["Hg", "1a", 0, 0, 0], ["Zn", "1c", 0.5, 0.5, 0.5], ["Te", "2g", 0, 0.5, 0.2717]], "relaxed_in": "r²SCAN+rVV10", "starting_structure": "a calculated one from the Materials Project"}, "values": {"host_band_gap_eV": 0.97, "stable_charges": [2, 0], "further_charges_may_be_stable": true, "transition_levels": [{"charges": "+2/0", "above_valence_band_eV": 0.89, "below_conduction_band_eV": 0.08}]}, "ground_state": {"method": "r²SCAN+rVV10", "program": "our DFT code", "energy_above_hull_meV_per_atom": 11, "magnetic_order": "none"}, "notes_on_the_results": {"notes": ["Charges from +2 to 0 were calculated, in a supercell of 48 atoms whose images lie 11.8 Å apart. There, at one mean-value k-point, away from Γ, VASP relaxed 21 defect structures with PBEsol, and then, with r²SCAN+rVV10, the best at each charge that the defect held. A relaxation stops, often at its first step in the second functional, once it is predicted to gain under 4 meV more in the first or 8 meV in the second, and that gain is counted. One that runs out of steps may have up to 50 meV left. The size correction (after Kumagai and Oba) uses a static permittivity of 14.2 to 17.1 by axis. Across a direct gap of only 0.54 eV that permittivity may be too large, and so the correction too small.", "VASP then ran HSE06 on six of the defect's structures and on the perfect cell, with the atoms held. Those are the states that were stable in r²SCAN or might become so, and the hybrid hasn't tested any other charge. The valence-band top is the perfect cell's highest level, moved by r²SCAN's step from its k-point to the true top, and the gap of 1.0 eV is HSE06's by our DFT code. These values leave out spin–orbit coupling, which narrows the ground state's gap by 0.25 eV.", "As the Fermi level rises through the gap, the defect's charge goes from +2 to 0. (+2/0) lies 0.89 eV above the valence-band top and 0.08 eV below the conduction-band bottom. It takes more than one electron at once, but there the charge +1 lies 0.07 eV higher by a hydrogen-like estimate, so near that a negative U isn't shown. No negative state was found to be stable in the gap.", "Counting from the valence-band top, the study from r²SCAN+rVV10's energies, in the same gap, has (+2/0) at 0.72 eV.", "At a charge of +2, it has 4 Te at 2.77 to 2.91 Å and 1 Zn at 3.27 Å, and one Zn atom has moved 3.1 Å away from it. At a charge of 0, it has 2 Zn at 2.74 Å, 2 Hg at 2.92 Å and 6 Te at 3.24 to 3.33 Å.", "No run was made at a negative charge, since the search stops where PBEsol shows no level of the defect's own for more electrons, so such a state isn't ruled out. At charges of +2 and 0, nine of the structures began with this Hg exchanged with a nearby Zn, or in a further void, between cations. Low-lying results were relaxed at neighbouring charges too. The promising ones were relaxed with r²SCAN+rVV10 too, and were to count only where they lay over 0.05 eV below the best other structure. In VASP's runs with r²SCAN+rVV10, those led to a lower structure than the rest of the search did, by 0.23 eV at +2. At +2 and 0 the hybrid was run both on the best of those structures and on the best other one, and took the lower by its own energies. At 0 that is the first of the two, which isn't r²SCAN+rVV10's choice. At +2 this Hg has taken the place of one Zn, and lies 0.15 Å from that site. So the defect is there really Hg on Zn's site, with an interstitial Zn 3.27 Å away. At +2 that Zn has 4 Te at 2.72 Å, 3 Zn at 3.20 to 3.24 Å and 1 Hg at 3.27 Å. At 0 this Hg still lies between the sites, and has taken no other element's. No barrier between the forms was calculated, so a higher one may persist, with other levels. Not every stable charge has that form, and a level between two forms holds only in equilibrium, since the atoms have to change places. At 0 two structures with this Hg as an ordinary interstitial are about equally low, so which of them the defect takes is uncertain. The distortions that might trap a carrier at +2 were sought only on the Hg and the atoms nearest it, which needn't include the displaced Zn. Once this Hg has the site of one Zn, and that atom lies about 4.9 Å away or more, the two are taken as separate defects, and aren't counted here. Those may together cost less.", "The remaining notes are on the crystal's structure and ground state.", "Another structure of this formula, one built by analogy in space group I-42d, lies 8 meV per atom below the crystal."], "on_the_method": {"known_error": "This sort of defect wasn't checked systematically, but donors' levels deeper than 0.1 eV were 0.3 eV from measured ones on average, and anion vacancies' 0.5 eV."}}, "run_times": {"this_property": ["Our DFT code, r²SCAN single point, 2 runs (4 atoms): 7 s (72 k-points) and 8 s (294 k-points) on 4 vCPUs (AMD EPYC).", "Our DFT code, r²SCAN single point with band energies, 2 runs (4 atoms, 245 k-points): 7 s (bands at 3 k-points) and 15 s (bands at 100 k-points) on 4 vCPUs (AMD EPYC).", "Our DFT code, HSE06 single point (4 atoms, 108 k-points): 26 s on 16 vCPUs (Intel Xeon).", "Our DFT code, r²SCAN single point with band energies (4 atoms, 245 k-points, bands at 4 k-points): 8 s on 4 vCPUs (Intel Xeon).", "Our DFT code, r²SCAN DFPT Γ-point phonons, permittivity and Born charges with their ground state (4 atoms, 294 k-points, further k-points of its own for the field's response): 88 s on 16 vCPUs (Intel Xeon).", "pydefect, finite-size charge corrections, 21 runs: 2 to 4 s each on 4 vCPUs, summing to 63 s.", "Its runs, timed or not, include those on the perfect crystal, and the semilocal search for the defect's structures."]}}